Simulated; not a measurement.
{"formula": "GdCuOS", "space_group": "P4/nmm", "property": "refractive index and optical absorption", "method": {"name": "r²SCAN by independent particles, moved to HSE06's gap, without excitons, local fields, phonons or spin–orbit coupling", "program": "dft", "known_error": "We have no test on magnets, and in our tests on 54 other crystals with direct gaps over 1.2 eV, it missed the refractive index measured below the gap by 3% on average."}, "notes": ["In a magnet one shift for all transitions is crude, and those within an ion's own shell, which colour many such crystals, are missing. r²SCAN misplaces the f levels of Gd, so the transitions from or to them are unreliable.", "The onsets share the error of HSE06's gap. In our tests on 80 compounds of Cu or Ag, HSE06 missed the measured gap by 0.35 eV on average, and was usually too narrow.", "The remaining notes are on the crystal's structure and ground state.", "The gap in r²SCAN is typically 20 to 30% too narrow, by our tests.", "r²SCAN can choose the wrong magnetic order, or give one to a crystal that really has none."], "structure": {"origin_choice": 2, "cell": {"a": 3.843, "c": 8.378}, "sites": [["Gd", "2c", 0.25, 0.25, 0.3589], ["Cu", "2a", 0.75, 0.25, 0], ["O", "2b", 0.75, 0.25, 0.5], ["S", "2c", 0.25, 0.25, 0.8294]], "relaxed_in": "r²SCAN", "starting_structure": "a calculated one from the Open Quantum Materials Database"}, "values": {"refractive_index_at_long_wavelengths": 2.52, "electronic_permittivity": 6.37, "refractive_index_at_589_nm": 2.67, "refractive_index_at_589_nm_by_polarisation": {"across c": 2.71, "along c": 2.58}, "birefringence_at_long_wavelengths": 0.099, "birefringence_at_589_nm": 0.133, "abbe_number": 12, "onset_of_direct_absorption_at_1_per_μm_eV": 2.82, "onset_above_band_gap_eV": 0.06, "onset_of_direct_absorption_at_10_per_μm_eV": 3.53, "direct_absorption_at_589_nm_per_μm": 0, "efficiency_of_an_ideal_solar_cell_0.5_μm_thick_by_direct_absorption_percent": 6.5}, "ground_state": {"method": "r²SCAN", "program": "dft", "energy_above_hull_meV_per_atom": 17, "magnetic_order": "antiferromagnetic"}, "notes_on_the_results": {"notes": ["Every transition is moved up by 0.79 eV, which makes the least direct gap 2.76 eV, as in HSE06. That is also its band gap.", "The transition across r²SCAN's least direct gap, at Γ, is allowed: its Kane energy 2|p|²/m is 1.62 eV, as a mean over polarisations (2.4 across c and 0.00 along c). That is summed over the 2 transitions within about 0.03 eV of the lowest.", "Some polarisation reaches 1 per μm at 2.79 eV, and at 3.29 eV all of them do, a spread of 0.49 eV. By axis, it is first reached at 2.79 eV across c and 3.29 eV along c.", "Up to 10 eV, the mean ε₂, smoothed by 0.1 eV, has 5 peaks, of which the lowest in energy and the most prominent are 5.9 at 4.3 eV, 8.9 at 7.5 eV, 8.1 at 8.4 eV and 7.1 at 9.4 eV.", "Sunlight (AM1.5G) offers 3.4 mA/cm² above the band gap of 2.76 eV, of which a film 500 nm thick on a mirror, with no reflection at its front, absorbs 2.9. With only the radiative loss of a perfect absorber with that gap, a film's efficiency would be 6.5%."]}, "run_times": {"this_property": ["HSE06 single point with band energies (8 atoms, 64 k-points, bands at 1 k-point, spin-polarised): 24 s on 16 vCPUs (Intel Xeon).", "r²SCAN single point with independent-particle optics (8 atoms, 294 k-points, 147-point k-mesh for the optics, 100 bands, k·p interpolation between the k-points, spin-polarised): 2.3 min on 4 vCPUs (Intel Xeon).", "r²SCAN single point with independent-particle optics (8 atoms, 294 k-points, 1 k-point for the optics, 37 empty bands, spin-polarised): 87 s on 4 vCPUs (Intel Xeon).", "Together these used 21 vCPU-minutes."]}}